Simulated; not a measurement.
{"formula": "ZnPdGaO4", "space_group": "C2/m", "property": "plasma frequency and Fermi velocity", "method": {"name": "r²SCAN", "program": "The DFT code and BoltzTraP2 26.3.1", "known_error": "In our tests on 28 metals, its plasma frequencies missed the measured ones by 13% in the median and were mostly too high, most of all in the magnets Fe and FeSn, at 1.7 and 2.6 times the measured."}, "notes": ["BoltzTraP2 interpolated the bands from 488 irreducible k-points. The sums over the Fermi surface are at 300 K, without spin–orbit coupling. The plasma frequency is Drude's, unscreened. All electrons are taken to have one mean free path λ, which isn't calculated. Correlations that make electrons heavier are left out.", "These are the figures of the magnetic order that is given, and can change much with that order.", "The remaining notes are on the crystal's structure and ground state.", "Without a U, r²SCAN can turn an insulating oxide or halide with moments into a metal.", "r²SCAN can give a metal moments that are too large, or that the real one lacks, and can choose the wrong order."], "caution": "Some of these results are doubtful; see the notes after them.", "values": {"plasma_frequency_eV": 0.24, "rms_fermi_velocity_1e5_m_per_s": 1.01, "resistivity_times_mean_free_path_1e-16_ohm_m2": 963, "lowest_plasma_frequency_eV": 0.21, "highest_plasma_frequency_eV": 0.26, "resistivity_times_mean_free_path_along_best_axis_1e-16_ohm_m2": 752, "resistivity_times_mean_free_path_along_worst_axis_1e-16_ohm_m2": null}, "structure": {"cell": {"a": 10.256, "b": 6.074, "c": 6.03, "beta": 125.04}, "sites": [["Zn", "4i", 0.3789, 0, 0.6223], ["Pd", "4e", 0.25, 0.25, 0], ["Ga", "2a", 0, 0, 0], ["Ga", "2c", 0, 0, 0.5], ["O", "4i", 0.2276, 0, 0.7138], ["O", "4i", 0.236, 0, 0.2144], ["O", "8j", 0.0091, 0.2236, 0.7611]], "relaxed_in": "r²SCAN", "starting_structure": "a calculated one from the Alexandria database"}, "ground_state": {"method": "r²SCAN", "program": "dft", "energy_above_hull_meV_per_atom": 84, "magnetic_order": "antiferromagnetic"}, "notes_on_the_results": {"notes": ["The plasma frequency is 0.26 eV along b, 0.24 at 12° from the normal to the ab plane and 0.21 at 12° from a, with a root mean square of 0.24. On their own k-mesh, these sums have 0.023 states per eV and atom at the Fermi level.", "The resistivity times λ is 752 × 10⁻¹⁶ Ω m² along b, 919 at 2° from the normal to the ab plane and 1400 at 2° from a, with a harmonic mean of 963. A product of over 999 isn't given as a value, since it is only rough, and the k-mesh's noise can make it far too low.", "In this method it has few carriers, whose number rests on a slight overlap of the bands, so these figures are only rough.", "The remaining notes are on the crystal's structure and ground state.", "The crystal's relaxation began in space group Imma with 14 atoms in the primitive cell, and didn't keep that symmetry."]}, "run_times": {"this_property": ["r²SCAN single point with band energies, 5 runs (28 atoms, 288 k-points, spin-polarised): from 42 s (bands at 78 k-points) to 2.2 min (bands at 488 k-points) on 16 vCPUs (AMD EPYC), summing to 8.1 min.", "BoltzTraP2, band interpolation and Boltzmann transport, 3 runs (28 atoms): from 3 s (8 bands, 488 irreducible k-points) to 4 s (6 bands, 204 irreducible k-points) on 4 vCPUs (AMD EPYC), summing to 11 s.", "Together these used 2.2 vCPU-hours."]}}